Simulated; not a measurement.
{"material": "amorphous B₀.₇Si₀.₃O₁.₆₅ on 4H-SiC", "family": "amorphous insulators on GaN and silicon carbide", "design": {"channel": "4H-SiC", "host": "B", "guest": "Si", "share": 0.3, "nitrogen": 0}, "what": "one periodic stack of amorphous B₀.₇Si₀.₃O₁.₆₅ and 4H-SiC(0001), with two interfaces", "formula": "B30C120H24O83Si133", "method": "Quenched from the melt with the learned potential PET-MAD, and partly relaxed in r²SCAN with the channel's inner planes held. The barriers use this stack's line-up, HSE06 edges for the channel, and dielectric-dependent PBE0 edges for the vibrating glass. The channel is two mirrored halves, whose backs are capped with hydrogen and face each other across a gap.", "check_against_measurements": {"summary": "Barriers for holes were compared with 18 photoemission values from three groups, mostly of simple oxides on GaN. A change of insulator within one group's values was 0.63 eV off, against 1.03 eV for predicting no change, but among the metal oxides alone it was hardly better than predicting no change. Barriers for electrons failed the same check (1.6 eV off, no better than no change), and oxynitrides, the interface's own dipole and the other properties are unchecked.", "properties": {"barrier for holes": {"bar": "missed, with an error in a change of 0.63 eV, where 0.5 was allowed and predicting no change gives 1.03", "least_change_taken_as_resolved": "0.65 eV"}}, "failed": {"barrier for electrons": "an error in a change of 1.63 eV, against a bar of 0.50 and 1.60 for predicting no change"}}, "known_limit": "Against 12 measured cases on GaN and SiC, ten of this method's conduction edges were within about 0.8 eV, as often high as low. MgO's was about 3 eV too low, and that of an oxide of Al and Ti 1.5 eV too high. So a change in the barrier for electrons between insulators was no better than predicting none.", "caveats": ["By our own rule, a cell is partly crystallised if its cations' strongest Bragg peak is over half a perfect crystal's. Glassy ones have 0.15 to 0.4 of it, and some lie between.", "The hybrid's gaps of these glasses can miss those of real films by about 2 eV either way. Silica's is 9.9 eV against a measured 8.9 (Afanas'ev and Stesmans, 2000), and MgO's barriers on GaN are 2.3 eV for holes and 0.1 for electrons, against a measured 1.2 and 2.8 (Supardan and colleagues, 2019)."], "quench_ps": 13.8, "partly_crystallised": false, "strongest_bragg_peak_of_the_cations": 0.216, "barriers_ev": {"electrons": 3.687, "holes": 3.383}, "r2scan_gap_at_one_k_point_ev": 1.761, "largest_force_left_ev_angstrom": 0.062, "structure_from_learned_potential": {"lattice_angstrom": [[9.228, 5.328, 0.0], [-9.228, 5.328, 0.0], [0.0, 0.0, 48.844]], "sites_fractional": [["Si", 0.9981, 0.5004, 0.5601], ["Si", 0.1596, 0.832, 0.56], ["Si", 0.0026, 0.0096, 0.5616], ["Si", 0.1679, 0.3367, 0.5592], ["Si", 0.3316, 0.6629, 0.5612], ["Si", 0.3373, 0.1737, 0.5605], ["Si", 0.5007, 0.4973, 0.5602], ["Si", 0.6675, 0.8353, 0.5626], ["Si", 0.4903, 0.9952, 0.5636], ["Si", 0.6663, 0.3353, 0.5596], ["Si", 0.838, 0.6725, 0.5609], ["Si", 0.8308, 0.172, 0.5616], ["C", 0.1663, 0.6669, 0.5484], ["C", 0.3298, 0.0006, 0.5493], ["C", 0.1689, 0.1699, 0.5477], ["C", 0.3361, 0.5016, 0.5473], ["C", 0.4988, 0.8335, 0.5498], ["C", 0.5022, 0.3346, 0.5465], ["C", 0.6676, 0.6684, 0.5495], ["C", 0.8327, 0.0043, 0.5496], ["C", 0.6603, 0.1629, 0.5489], ["C", 0.8336, 0.5036, 0.5474], ["C", 0.9988, 0.8403, 0.5475], ["C", 0.9986, 0.3341, 0.5475], ["Si", 0.1666, 0.6663, 0.5095], ["Si", 0.3331, 0.0003, 0.5099], ["Si", 0.1669, 0.1667, 0.5093], ["Si", 0.334, 0.5005, 0.5091], ["Si", 0.5, 0.8337, 0.5103], ["Si", 0.5004, 0.3335, 0.5087], ["Si", 0.6668, 0.6671, 0.51], ["Si", 0.8331, 0.0009, 0.5101], ["Si", 0.6649, 0.165, 0.5099], ["Si", 0.8334, 0.5008, 0.5092], ["Si", 0.9997, 0.835, 0.5093], ["Si", 0.9993, 0.3332, 0.5092], ["C", 0.1667, 0.5, 0.4967], ["C", 0.3333, 0.8333, 0.4967], ["C", 0.1667, 1.0, 0.4967], ["C", 0.3333, 0.3333, 0.4967], ["C", 0.5, 0.6667, 0.4967], ["C", 0.5, 0.1667, 0.4967], ["C", 0.6667, 0.5, 0.4967], ["C", 0.8333, 0.8333, 0.4967], ["C", 0.6667, 1.0, 0.4967], ["C", 0.8333, 0.3333, 0.4967], ["C", 0.0, 0.6667, 0.4967], ["C", 0.0, 0.1667, 0.4967], ["Si", 0.1667, 0.5, 0.458], ["Si", 0.3333, 0.8333, 0.458], ["Si", 0.1667, 1.0, 0.458], ["Si", 0.3333, 0.3333, 0.458], ["Si", 0.5, 0.6667, 0.458], ["Si", 0.5, 0.1667, 0.458], ["Si", 0.6667, 0.5, 0.458], ["Si", 0.8333, 0.8333, 0.458], ["Si", 0.6667, 1.0, 0.458], ["Si", 0.8333, 0.3333, 0.458], ["Si", 0.0, 0.6667, 0.458], ["Si", 0.0, 0.1667, 0.458], ["C", 0.1667, 0.6667, 0.445], ["C", 0.3333, 0.0, 0.445], ["C", 0.1667, 0.1667, 0.445], ["C", 0.3333, 0.5, 0.445], ["C", 0.5, 0.8333, 0.445], ["C", 0.5, 0.3333, 0.445], ["C", 0.6667, 0.6667, 0.445], ["C", 0.8333, 0.0, 0.445], ["C", 0.6667, 0.1667, 0.445], ["C", 0.8333, 0.5, 0.445], ["C", 0.0, 0.8333, 0.445], ["C", 0.0, 0.3333, 0.445], ["Si", 0.1667, 0.6667, 0.4064], ["Si", 0.3333, 0.0, 0.4064], ["Si", 0.1667, 0.1667, 0.4064], ["Si", 0.3333, 0.5, 0.4064], ["Si", 0.5, 0.8333, 0.4064], ["Si", 0.5, 0.3333, 0.4064], ["Si", 0.6667, 0.6667, 0.4064], ["Si", 0.8333, 0.0, 0.4064], ["Si", 0.6667, 0.1667, 0.4064], ["Si", 0.8333, 0.5, 0.4064], ["Si", 0.0, 0.8333, 0.4064], ["Si", 0.0, 0.3333, 0.4064], ["C", 1.0, 0.5, 0.3936], ["C", 0.1667, 0.8333, 0.3936], ["C", 0.0, 0.0, 0.3936], ["C", 0.1667, 0.3333, 0.3936], ["C", 0.3333, 0.6667, 0.3936], ["C", 0.3333, 0.1667, 0.3936], ["C", 0.5, 0.5, 0.3936], ["C", 0.6667, 0.8333, 0.3936], ["C", 0.5, 1.0, 0.3936], ["C", 0.6667, 0.3333, 0.3936], ["C", 0.8333, 0.6667, 0.3936], ["C", 0.8333, 0.1667, 0.3936], ["Si", 1.0, 0.5, 0.3549], ["Si", 0.1667, 0.8333, 0.3549], ["Si", 0.0, 0.0, 0.3549], ["Si", 0.1667, 0.3333, 0.3549], ["Si", 0.3333, 0.6667, 0.3549], ["Si", 0.3333, 0.1667, 0.3549], ["Si", 0.5, 0.5, 0.3549], ["Si", 0.6667, 0.8333, 0.3549], ["Si", 0.5, 1.0, 0.3549], ["Si", 0.6667, 0.3333, 0.3549], ["Si", 0.8333, 0.6667, 0.3549], ["Si", 0.8333, 0.1667, 0.3549], ["C", 0.1667, 0.6667, 0.3419], ["C", 0.3333, 0.0, 0.3419], ["C", 0.1667, 0.1667, 0.3419], ["C", 0.3333, 0.5, 0.3419], ["C", 0.5, 0.8333, 0.3419], ["C", 0.5, 0.3333, 0.3419], ["C", 0.6667, 0.6667, 0.3419], ["C", 0.8333, 0.0, 0.3419], ["C", 0.6667, 0.1667, 0.3419], ["C", 0.8333, 0.5, 0.3419], ["C", 0.0, 0.8333, 0.3419], ["C", 0.0, 0.3333, 0.3419], ["H", 0.1667, 0.6667, 0.32], ["H", 0.3333, 0.0, 0.32], ["H", 0.1667, 0.1667, 0.32], ["H", 0.3333, 0.5, 0.32], ["H", 0.5, 0.8333, 0.32], ["H", 0.5, 0.3333, 0.32], ["H", 0.6667, 0.6667, 0.32], ["H", 0.8333, 0.0, 0.32], ["H", 0.6667, 0.1667, 0.32], ["H", 0.8333, 0.5, 0.32], ["H", 0.0, 0.8333, 0.32], ["H", 0.0, 0.3333, 0.32], ["Si", 0.0006, 0.4926, 0.9976], ["Si", 0.1658, 0.8336, 0.9998], ["Si", 0.9972, 0.0028, 0.9989], ["Si", 0.1681, 0.3339, 0.0002], ["Si", 0.3342, 0.6732, 0.9999], ["Si", 0.3366, 0.1679, 0.0], ["Si", 0.5033, 0.5033, 0.007], ["Si", 0.6656, 0.8328, 0.0011], ["Si", 0.4985, 0.9987, 0.0009], ["Si", 0.6642, 0.3316, 0.9993], ["Si", 0.8328, 0.6654, 0.9961], ["Si", 0.8281, 0.1608, 0.0017], ["C", 0.1634, 0.6636, 0.0123], ["C", 0.3328, 0.0008, 0.0134], ["C", 0.169, 0.1675, 0.0119], ["C", 0.3347, 0.504, 0.0122], ["C", 0.5, 0.8339, 0.0138], ["C", 0.5008, 0.3349, 0.0136], ["C", 0.669, 0.6682, 0.0135], ["C", 0.8319, 0.9972, 0.0141], ["C", 0.6639, 0.1663, 0.0131], ["C", 0.8346, 0.4973, 0.0105], ["C", 0.9994, 0.8351, 0.0111], ["C", 0.9996, 0.3295, 0.0129], ["Si", 0.1653, 0.666, 0.0511], ["Si", 0.3327, 0.9998, 0.0517], ["Si", 0.1664, 0.1659, 0.0511], ["Si", 0.3331, 0.5011, 0.0521], ["Si", 0.4998, 0.8338, 0.0519], ["Si", 0.5005, 0.3332, 0.0525], ["Si", 0.668, 0.6675, 0.0522], ["Si", 0.8333, 0.9994, 0.052], ["Si", 0.6662, 0.1667, 0.0516], ["Si", 0.8345, 0.4999, 0.0503], ["Si", 0.9998, 0.8335, 0.0505], ["Si", 0.9996, 0.3328, 0.0515], ["C", 0.1667, 0.5, 0.0643], ["C", 0.3333, 0.8333, 0.0643], ["C", 0.1667, 1.0, 0.0643], ["C", 0.3333, 0.3333, 0.0643], ["C", 0.5, 0.6667, 0.0643], ["C", 0.5, 0.1667, 0.0643], ["C", 0.6667, 0.5, 0.0643], ["C", 0.8333, 0.8333, 0.0643], ["C", 0.6667, 1.0, 0.0643], ["C", 0.8333, 0.3333, 0.0643], ["C", 0.0, 0.6667, 0.0643], ["C", 0.0, 0.1667, 0.0643], ["Si", 0.1667, 0.5, 0.1031], ["Si", 0.3333, 0.8333, 0.1031], ["Si", 0.1667, 1.0, 0.1031], ["Si", 0.3333, 0.3333, 0.1031], ["Si", 0.5, 0.6667, 0.1031], ["Si", 0.5, 0.1667, 0.1031], ["Si", 0.6667, 0.5, 0.1031], ["Si", 0.8333, 0.8333, 0.1031], ["Si", 0.6667, 1.0, 0.1031], ["Si", 0.8333, 0.3333, 0.1031], ["Si", 0.0, 0.6667, 0.1031], ["Si", 0.0, 0.1667, 0.1031], ["C", 0.1667, 0.6667, 0.116], ["C", 0.3333, 0.0, 0.116], ["C", 0.1667, 0.1667, 0.116], ["C", 0.3333, 0.5, 0.116], ["C", 0.5, 0.8333, 0.116], ["C", 0.5, 0.3333, 0.116], ["C", 0.6667, 0.6667, 0.116], ["C", 0.8333, 0.0, 0.116], ["C", 0.6667, 0.1667, 0.116], ["C", 0.8333, 0.5, 0.116], ["C", 0.0, 0.8333, 0.116], ["C", 0.0, 0.3333, 0.116], ["Si", 0.1667, 0.6667, 0.1547], ["Si", 0.3333, 0.0, 0.1547], ["Si", 0.1667, 0.1667, 0.1547], ["Si", 0.3333, 0.5, 0.1547], ["Si", 0.5, 0.8333, 0.1547], ["Si", 0.5, 0.3333, 0.1547], ["Si", 0.6667, 0.6667, 0.1547], ["Si", 0.8333, 0.0, 0.1547], ["Si", 0.6667, 0.1667, 0.1547], ["Si", 0.8333, 0.5, 0.1547], ["Si", 0.0, 0.8333, 0.1547], ["Si", 0.0, 0.3333, 0.1547], ["C", 1.0, 0.5, 0.1674], ["C", 0.1667, 0.8333, 0.1674], ["C", 0.0, 0.0, 0.1674], ["C", 0.1667, 0.3333, 0.1674], ["C", 0.3333, 0.6667, 0.1674], ["C", 0.3333, 0.1667, 0.1674], ["C", 0.5, 0.5, 0.1674], ["C", 0.6667, 0.8333, 0.1674], ["C", 0.5, 1.0, 0.1674], ["C", 0.6667, 0.3333, 0.1674], ["C", 0.8333, 0.6667, 0.1674], ["C", 0.8333, 0.1667, 0.1674], ["Si", 1.0, 0.5, 0.2062], ["Si", 0.1667, 0.8333, 0.2062], ["Si", 0.0, 0.0, 0.2062], ["Si", 0.1667, 0.3333, 0.2062], ["Si", 0.3333, 0.6667, 0.2062], ["Si", 0.3333, 0.1667, 0.2062], ["Si", 0.5, 0.5, 0.2062], ["Si", 0.6667, 0.8333, 0.2062], ["Si", 0.5, 1.0, 0.2062], ["Si", 0.6667, 0.3333, 0.2062], ["Si", 0.8333, 0.6667, 0.2062], ["Si", 0.8333, 0.1667, 0.2062], ["C", 0.1667, 0.6667, 0.2191], ["C", 0.3333, 0.0, 0.2191], ["C", 0.1667, 0.1667, 0.2191], ["C", 0.3333, 0.5, 0.2191], ["C", 0.5, 0.8333, 0.2191], ["C", 0.5, 0.3333, 0.2191], ["C", 0.6667, 0.6667, 0.2191], ["C", 0.8333, 0.0, 0.2191], ["C", 0.6667, 0.1667, 0.2191], ["C", 0.8333, 0.5, 0.2191], ["C", 0.0, 0.8333, 0.2191], ["C", 0.0, 0.3333, 0.2191], ["H", 0.1667, 0.6667, 0.241], ["H", 0.3333, 0.0, 0.241], ["H", 0.1667, 0.1667, 0.241], ["H", 0.3333, 0.5, 0.241], ["H", 0.5, 0.8333, 0.241], ["H", 0.5, 0.3333, 0.241], ["H", 0.6667, 0.6667, 0.241], ["H", 0.8333, 0.0, 0.241], ["H", 0.6667, 0.1667, 0.241], ["H", 0.8333, 0.5, 0.241], ["H", 0.0, 0.8333, 0.241], ["H", 0.0, 0.3333, 0.241], ["O", 0.2659, 0.9688, 0.6371], ["O", 0.1015, 0.929, 0.7244], ["O", 0.4786, 0.9802, 0.9674], ["O", 0.3362, 0.8503, 0.9217], ["O", 0.0581, 0.1948, 0.6342], ["Si", 0.5387, 0.9546, 0.8092], ["O", 0.5814, 0.486, 0.8423], ["B", 0.3172, 0.8974, 0.8967], ["O", 0.3448, 0.3413, 0.6304], ["O", 0.8289, 0.2004, 0.5952], ["O", 0.4048, 0.8818, 0.7877], ["O", 0.4768, 0.7447, 0.8798], ["B", 0.0565, 0.2157, 0.8173], ["B", 0.239, 0.4639, 0.8981], ["O", 0.7831, 0.3077, 0.7088], ["O", 0.1817, 0.356, 0.9672], ["O", 0.8713, 0.5148, 0.7659], ["B", 0.3358, 0.958, 0.7817], ["O", 0.647, 0.2804, 0.8458], ["O", 0.1202, 0.8215, 0.6743], ["O", 0.8201, 0.3723, 0.6382], ["O", 0.7887, 0.3713, 0.8061], ["Si", 0.8269, 0.3469, 0.6065], ["O", 0.8109, 0.139, 0.9689], ["O", 0.1169, 0.3545, 0.8276], ["O", 0.9623, 0.3817, 0.6751], ["O", 0.4781, 0.2877, 0.8834], ["O", 0.3653, 0.1835, 0.9669], ["O", 0.9596, 0.6831, 0.7104], ["O", 0.7829, 0.9508, 0.9287], ["B", 0.3597, 0.6881, 0.7046], ["B", 0.4063, 0.3385, 0.6061], ["B", 0.8207, 0.9908, 0.8065], ["O", 0.35, 0.0362, 0.8916], ["B", 0.0006, 0.7729, 0.6065], ["O", 0.7575, 0.7356, 0.8373], ["O", 0.0085, 0.8125, 0.6329], ["B", 0.1516, 0.067, 0.7166], ["Si", 0.3668, 0.7524, 0.8582], ["O", 0.5166, 0.002, 0.6503], ["Si", 0.3343, 0.8407, 0.9541], ["O", 0.6746, 0.9326, 0.8024], ["B", 0.5876, 0.9325, 0.6595], ["O", 0.6272, 0.3051, 0.9666], ["B", 0.0029, 0.7898, 0.7299], ["O", 0.6364, 0.9538, 0.6858], ["B", 0.5609, 0.9437, 0.7093], ["O", 0.0131, 0.4674, 0.9642], ["O", 0.3809, 0.2268, 0.8323], ["Si", 0.5201, 0.3191, 0.8514], ["B", 0.9055, 0.3136, 0.6992], ["O", 0.3222, 0.6418, 0.5941], ["B", 0.973, 0.0711, 0.6193], ["O", 0.7738, 0.2624, 0.7628], ["B", 0.1821, 0.454, 0.8479], ["Si", 0.1971, 0.346, 0.6246], ["O", 0.9758, 0.483, 0.5935], ["B", 0.6769, 0.8262, 0.9409], ["O", 0.3023, 0.7518, 0.6339], ["O", 0.3597, 0.2061, 0.5935], ["O", 0.9888, 0.0322, 0.9661], ["O", 0.0135, 0.034, 0.5949], ["B", 0.8113, 0.3826, 0.7785], ["O", 0.5963, 0.1263, 0.8081], ["O", 0.1404, 0.1616, 0.808], ["O", 0.4935, 0.4696, 0.5933], ["Si", 0.3866, 0.927, 0.6279], ["B", 0.2668, 0.4974, 0.6953], ["O", 0.6556, 0.8272, 0.9685], ["B", 0.0041, 0.6948, 0.684], ["O", 0.1293, 0.8122, 0.5929], ["O", 0.2056, 0.3548, 0.6903], ["O", 0.158, 0.4105, 0.8748], ["O", 0.4713, 0.8822, 0.8383], ["O", 0.5806, 0.7095, 0.9267], ["B", 0.6668, 0.6205, 0.853], ["O", 0.9283, 0.5818, 0.6661], ["O", 0.8755, 0.9008, 0.8019], ["Si", 0.2891, 0.158, 0.8048], ["O", 0.459, 0.9758, 0.5971], ["B", 0.2799, 0.6303, 0.6209], ["O", 0.616, 0.0455, 0.7292], ["O", 0.6017, 0.8415, 0.6413], ["O", 0.4968, 0.2039, 0.9264], ["O", 0.8131, 0.6642, 0.9646], ["O", 0.3747, 0.2459, 0.7771], ["Si", 0.5257, 0.646, 0.8966], ["B", 0.0826, 0.2371, 0.7005], ["Si", 0.0858, 0.3909, 0.9455], ["O", 0.2131, 0.5809, 0.7077], ["O", 0.9485, 0.7596, 0.7559], ["O", 0.4121, 0.6057, 0.6915], ["O", 0.6719, 0.8354, 0.5957], ["B", 0.1345, 0.8692, 0.6481], ["O", 0.2836, 0.1755, 0.7255], ["B", 0.4393, 0.1746, 0.9008], ["O", 0.1801, 0.4928, 0.9206], ["Si", 0.3902, 0.1737, 0.7487], ["O", 0.8671, 0.6937, 0.5942], ["O", 0.3347, 0.6967, 0.9665], ["Si", 0.6824, 0.2173, 0.7345], ["B", 0.6814, 0.2576, 0.82], ["O", 0.9868, 0.2332, 0.9306], ["O", 0.2677, 0.8009, 0.8755], ["O", 0.6829, 0.3395, 0.593], ["B", 0.9039, 0.4481, 0.6603], ["O", 0.1907, 0.8387, 0.9666], ["O", 0.828, 0.6566, 0.7977], ["B", 0.8188, 0.7627, 0.8116], ["O", 0.2676, 0.5998, 0.8419], ["O", 0.3781, 0.4892, 0.899], ["B", 0.8823, 0.6441, 0.7732], ["O", 0.2149, 0.4998, 0.6348], ["Si", 0.8934, 0.0848, 0.9477], ["B", 0.4962, 0.23, 0.9532], ["O", 0.2662, 0.9945, 0.8015], ["O", 0.5542, 0.257, 0.7371], ["O", 0.3475, 0.0081, 0.7557], ["O", 0.9077, 0.1337, 0.8143], ["O", 0.4248, 0.8256, 0.7131], ["O", 0.1728, 0.3427, 0.5918], ["O", 0.6552, 0.6432, 0.8802], ["B", 0.7077, 0.8845, 0.6221], ["O", 0.8436, 0.9797, 0.6308], ["O", 0.0698, 0.1033, 0.7007], ["O", 0.9693, 0.2457, 0.7117]]}, "structure_after_r2scan": {"lattice_angstrom": [[9.228, 5.328, 0.0], [-9.228, 5.328, 0.0], [0.0, 0.0, 48.844]], "sites_fractional": [["Si", 0.999, 0.4997, 0.56], ["Si", 0.1604, 0.8315, 0.5599], ["Si", 0.0017, 0.0079, 0.5615], ["Si", 0.1673, 0.335, 0.5589], ["Si", 0.3317, 0.6615, 0.5611], ["Si", 0.3371, 0.1724, 0.5605], ["Si", 0.5004, 0.4962, 0.5604], ["Si", 0.6671, 0.8335, 0.562], ["Si", 0.4912, 0.9943, 0.5635], ["Si", 0.668, 0.3347, 0.5604], ["Si", 0.8385, 0.6718, 0.5611], ["Si", 0.8317, 0.1707, 0.5611], ["C", 0.1669, 0.6666, 0.5484], ["C", 0.3304, 0.0, 0.5494], ["C", 0.1685, 0.1684, 0.5477], ["C", 0.3357, 0.5002, 0.5473], ["C", 0.4987, 0.8323, 0.5497], ["C", 0.5035, 0.3338, 0.547], ["C", 0.6676, 0.6669, 0.5495], ["C", 0.8323, 0.0029, 0.5493], ["C", 0.6607, 0.1624, 0.5491], ["C", 0.834, 0.503, 0.5477], ["C", 0.9992, 0.8394, 0.5475], ["C", 0.9991, 0.3337, 0.5473], ["Si", 0.1666, 0.6662, 0.5095], ["Si", 0.3331, 0.0002, 0.51], ["Si", 0.1669, 0.1664, 0.5093], ["Si", 0.3341, 0.5002, 0.5092], ["Si", 0.4999, 0.8334, 0.5102], ["Si", 0.5009, 0.3334, 0.509], ["Si", 0.6668, 0.6665, 0.51], ["Si", 0.8331, 0.0007, 0.51], ["Si", 0.6647, 0.1649, 0.51], ["Si", 0.8332, 0.5007, 0.5094], ["Si", 0.9997, 0.8349, 0.5093], ["Si", 0.9995, 0.3332, 0.5091], ["C", 0.1667, 0.5, 0.4967], ["C", 0.3333, 0.8333, 0.4967], ["C", 0.1667, 1.0, 0.4967], ["C", 0.3333, 0.3333, 0.4967], ["C", 0.5, 0.6667, 0.4967], ["C", 0.5, 0.1667, 0.4967], ["C", 0.6667, 0.5, 0.4967], ["C", 0.8333, 0.8333, 0.4967], ["C", 0.6667, 1.0, 0.4967], ["C", 0.8333, 0.3333, 0.4967], ["C", 0.0, 0.6667, 0.4967], ["C", 0.0, 0.1667, 0.4967], ["Si", 0.1667, 0.5, 0.458], ["Si", 0.3333, 0.8333, 0.458], ["Si", 0.1667, 1.0, 0.458], ["Si", 0.3333, 0.3333, 0.458], ["Si", 0.5, 0.6667, 0.458], ["Si", 0.5, 0.1667, 0.458], ["Si", 0.6667, 0.5, 0.458], ["Si", 0.8333, 0.8333, 0.458], ["Si", 0.6667, 1.0, 0.458], ["Si", 0.8333, 0.3333, 0.458], ["Si", 0.0, 0.6667, 0.458], ["Si", 0.0, 0.1667, 0.458], ["C", 0.1667, 0.6667, 0.445], ["C", 0.3333, 0.0, 0.445], ["C", 0.1667, 0.1667, 0.445], ["C", 0.3333, 0.5, 0.445], ["C", 0.5, 0.8333, 0.445], ["C", 0.5, 0.3333, 0.445], ["C", 0.6667, 0.6667, 0.445], ["C", 0.8333, 0.0, 0.445], ["C", 0.6667, 0.1667, 0.445], ["C", 0.8333, 0.5, 0.445], ["C", 0.0, 0.8333, 0.445], ["C", 0.0, 0.3333, 0.445], ["Si", 0.1667, 0.6667, 0.4064], ["Si", 0.3333, 0.0, 0.4064], ["Si", 0.1667, 0.1667, 0.4064], ["Si", 0.3333, 0.5, 0.4064], ["Si", 0.5, 0.8333, 0.4064], ["Si", 0.5, 0.3333, 0.4064], ["Si", 0.6667, 0.6667, 0.4064], ["Si", 0.8333, 0.0, 0.4064], ["Si", 0.6667, 0.1667, 0.4064], ["Si", 0.8333, 0.5, 0.4064], ["Si", 0.0, 0.8333, 0.4064], ["Si", 0.0, 0.3333, 0.4064], ["C", 1.0, 0.5, 0.3936], ["C", 0.1667, 0.8333, 0.3936], ["C", 0.0, 0.0, 0.3936], ["C", 0.1667, 0.3333, 0.3936], ["C", 0.3333, 0.6667, 0.3936], ["C", 0.3333, 0.1667, 0.3936], ["C", 0.5, 0.5, 0.3936], ["C", 0.6667, 0.8333, 0.3936], ["C", 0.5, 1.0, 0.3936], ["C", 0.6667, 0.3333, 0.3936], ["C", 0.8333, 0.6667, 0.3936], ["C", 0.8333, 0.1667, 0.3936], ["Si", 1.0, 0.5, 0.3549], ["Si", 0.1667, 0.8333, 0.3549], ["Si", 0.0, 0.0, 0.3549], ["Si", 0.1667, 0.3333, 0.3549], ["Si", 0.3333, 0.6667, 0.3549], ["Si", 0.3333, 0.1667, 0.3549], ["Si", 0.5, 0.5, 0.3549], ["Si", 0.6667, 0.8333, 0.3549], ["Si", 0.5, 1.0, 0.3549], ["Si", 0.6667, 0.3333, 0.3549], ["Si", 0.8333, 0.6667, 0.3549], ["Si", 0.8333, 0.1667, 0.3549], ["C", 0.1667, 0.6667, 0.3419], ["C", 0.3333, 0.0, 0.3419], ["C", 0.1667, 0.1667, 0.3419], ["C", 0.3333, 0.5, 0.3419], ["C", 0.5, 0.8333, 0.3419], ["C", 0.5, 0.3333, 0.3419], ["C", 0.6667, 0.6667, 0.3419], ["C", 0.8333, 0.0, 0.3419], ["C", 0.6667, 0.1667, 0.3419], ["C", 0.8333, 0.5, 0.3419], ["C", 0.0, 0.8333, 0.3419], ["C", 0.0, 0.3333, 0.3419], ["H", 0.1667, 0.6667, 0.32], ["H", 0.3333, 0.0, 0.32], ["H", 0.1667, 0.1667, 0.32], ["H", 0.3333, 0.5, 0.32], ["H", 0.5, 0.8333, 0.32], ["H", 0.5, 0.3333, 0.32], ["H", 0.6667, 0.6667, 0.32], ["H", 0.8333, 0.0, 0.32], ["H", 0.6667, 0.1667, 0.32], ["H", 0.8333, 0.5, 0.32], ["H", 0.0, 0.8333, 0.32], ["H", 0.0, 0.3333, 0.32], ["Si", 0.0022, 0.4918, 0.9972], ["Si", 0.1662, 0.8324, 0.9996], ["Si", 0.9977, 0.002, 0.9993], ["Si", 0.1682, 0.3319, 0.0007], ["Si", 0.3345, 0.6715, 0.0], ["Si", 0.3352, 0.1665, 0.0006], ["Si", 0.5029, 0.5019, 0.007], ["Si", 0.6654, 0.8313, 0.0012], ["Si", 0.4981, 0.9968, 0.0008], ["Si", 0.6635, 0.3301, 0.999], ["Si", 0.8332, 0.6658, 0.9961], ["Si", 0.8281, 0.1594, 0.0015], ["C", 0.1634, 0.6625, 0.0122], ["C", 0.3328, 0.9995, 0.0134], ["C", 0.1685, 0.1661, 0.0124], ["C", 0.3344, 0.5026, 0.0125], ["C", 0.5003, 0.8327, 0.0139], ["C", 0.5008, 0.3339, 0.0137], ["C", 0.6688, 0.6667, 0.0135], ["C", 0.8318, 0.9962, 0.0141], ["C", 0.664, 0.1653, 0.0128], ["C", 0.8349, 0.4965, 0.0098], ["C", 0.0003, 0.8344, 0.0111], ["C", 0.9992, 0.3284, 0.0128], ["Si", 0.1653, 0.6657, 0.051], ["Si", 0.3326, 0.9995, 0.0516], ["Si", 0.1664, 0.1656, 0.0513], ["Si", 0.3333, 0.5011, 0.0521], ["Si", 0.4999, 0.8335, 0.0519], ["Si", 0.5006, 0.3332, 0.0524], ["Si", 0.6678, 0.667, 0.0521], ["Si", 0.8331, 0.9991, 0.0519], ["Si", 0.6663, 0.1665, 0.0514], ["Si", 0.8345, 0.4994, 0.0499], ["Si", 0.0001, 0.8334, 0.0504], ["Si", 0.9993, 0.3324, 0.0513], ["C", 0.1667, 0.5, 0.0643], ["C", 0.3333, 0.8333, 0.0643], ["C", 0.1667, 1.0, 0.0643], ["C", 0.3333, 0.3333, 0.0643], ["C", 0.5, 0.6667, 0.0643], ["C", 0.5, 0.1667, 0.0643], ["C", 0.6667, 0.5, 0.0643], ["C", 0.8333, 0.8333, 0.0643], ["C", 0.6667, 1.0, 0.0643], ["C", 0.8333, 0.3333, 0.0643], ["C", 0.0, 0.6667, 0.0643], ["C", 0.0, 0.1667, 0.0643], ["Si", 0.1667, 0.5, 0.1031], ["Si", 0.3333, 0.8333, 0.1031], ["Si", 0.1667, 1.0, 0.1031], ["Si", 0.3333, 0.3333, 0.1031], ["Si", 0.5, 0.6667, 0.1031], ["Si", 0.5, 0.1667, 0.1031], ["Si", 0.6667, 0.5, 0.1031], ["Si", 0.8333, 0.8333, 0.1031], ["Si", 0.6667, 1.0, 0.1031], ["Si", 0.8333, 0.3333, 0.1031], ["Si", 0.0, 0.6667, 0.1031], ["Si", 0.0, 0.1667, 0.1031], ["C", 0.1667, 0.6667, 0.116], ["C", 0.3333, 0.0, 0.116], ["C", 0.1667, 0.1667, 0.116], ["C", 0.3333, 0.5, 0.116], ["C", 0.5, 0.8333, 0.116], ["C", 0.5, 0.3333, 0.116], ["C", 0.6667, 0.6667, 0.116], ["C", 0.8333, 0.0, 0.116], ["C", 0.6667, 0.1667, 0.116], ["C", 0.8333, 0.5, 0.116], ["C", 0.0, 0.8333, 0.116], ["C", 0.0, 0.3333, 0.116], ["Si", 0.1667, 0.6667, 0.1547], ["Si", 0.3333, 0.0, 0.1547], ["Si", 0.1667, 0.1667, 0.1547], ["Si", 0.3333, 0.5, 0.1547], ["Si", 0.5, 0.8333, 0.1547], ["Si", 0.5, 0.3333, 0.1547], ["Si", 0.6667, 0.6667, 0.1547], ["Si", 0.8333, 0.0, 0.1547], ["Si", 0.6667, 0.1667, 0.1547], ["Si", 0.8333, 0.5, 0.1547], ["Si", 0.0, 0.8333, 0.1547], ["Si", 0.0, 0.3333, 0.1547], ["C", 1.0, 0.5, 0.1674], ["C", 0.1667, 0.8333, 0.1674], ["C", 0.0, 0.0, 0.1674], ["C", 0.1667, 0.3333, 0.1674], ["C", 0.3333, 0.6667, 0.1674], ["C", 0.3333, 0.1667, 0.1674], ["C", 0.5, 0.5, 0.1674], ["C", 0.6667, 0.8333, 0.1674], ["C", 0.5, 1.0, 0.1674], ["C", 0.6667, 0.3333, 0.1674], ["C", 0.8333, 0.6667, 0.1674], ["C", 0.8333, 0.1667, 0.1674], ["Si", 1.0, 0.5, 0.2062], ["Si", 0.1667, 0.8333, 0.2062], ["Si", 0.0, 0.0, 0.2062], ["Si", 0.1667, 0.3333, 0.2062], ["Si", 0.3333, 0.6667, 0.2062], ["Si", 0.3333, 0.1667, 0.2062], ["Si", 0.5, 0.5, 0.2062], ["Si", 0.6667, 0.8333, 0.2062], ["Si", 0.5, 1.0, 0.2062], ["Si", 0.6667, 0.3333, 0.2062], ["Si", 0.8333, 0.6667, 0.2062], ["Si", 0.8333, 0.1667, 0.2062], ["C", 0.1667, 0.6667, 0.2191], ["C", 0.3333, 0.0, 0.2191], ["C", 0.1667, 0.1667, 0.2191], ["C", 0.3333, 0.5, 0.2191], ["C", 0.5, 0.8333, 0.2191], ["C", 0.5, 0.3333, 0.2191], ["C", 0.6667, 0.6667, 0.2191], ["C", 0.8333, 0.0, 0.2191], ["C", 0.6667, 0.1667, 0.2191], ["C", 0.8333, 0.5, 0.2191], ["C", 0.0, 0.8333, 0.2191], ["C", 0.0, 0.3333, 0.2191], ["H", 0.1667, 0.6667, 0.241], ["H", 0.3333, 0.0, 0.241], ["H", 0.1667, 0.1667, 0.241], ["H", 0.3333, 0.5, 0.241], ["H", 0.5, 0.8333, 0.241], ["H", 0.5, 0.3333, 0.241], ["H", 0.6667, 0.6667, 0.241], ["H", 0.8333, 0.0, 0.241], ["H", 0.6667, 0.1667, 0.241], ["H", 0.8333, 0.5, 0.241], ["H", 0.0, 0.8333, 0.241], ["H", 0.0, 0.3333, 0.241], ["O", 0.2747, 0.9704, 0.6373], ["O", 0.1066, 0.9055, 0.7256], ["O", 0.4769, 0.9769, 0.9674], ["O", 0.3362, 0.8401, 0.9215], ["O", 0.052, 0.1894, 0.634], ["Si", 0.5775, 0.9353, 0.8096], ["O", 0.6134, 0.4733, 0.8436], ["B", 0.3476, 0.886, 0.895], ["O", 0.3391, 0.3382, 0.6304], ["O", 0.8333, 0.198, 0.5948], ["O", 0.4614, 0.8872, 0.7848], ["O", 0.5034, 0.7311, 0.8808], ["B", 0.0894, 0.1849, 0.8206], ["B", 0.2592, 0.4472, 0.9], ["O", 0.7839, 0.2994, 0.7091], ["O", 0.1839, 0.3509, 0.9678], ["O", 0.8783, 0.4827, 0.7653], ["B", 0.3735, 0.9451, 0.7819], ["O", 0.7002, 0.2842, 0.8478], ["O", 0.1252, 0.8227, 0.6739], ["O", 0.8401, 0.3585, 0.6391], ["O", 0.8287, 0.346, 0.8062], ["Si", 0.8344, 0.344, 0.6067], ["O", 0.8115, 0.1368, 0.9686], ["O", 0.1495, 0.3238, 0.8301], ["O", 0.9793, 0.3901, 0.6783], ["O", 0.5239, 0.2829, 0.885], ["O", 0.3616, 0.1818, 0.9674], ["O", 0.9707, 0.6646, 0.709], ["O", 0.789, 0.9459, 0.9291], ["B", 0.3597, 0.6545, 0.711], ["B", 0.4021, 0.3363, 0.6061], ["B", 0.8558, 0.9658, 0.8072], ["O", 0.4101, 0.0286, 0.8877], ["B", 0.0036, 0.7771, 0.6065], ["O", 0.7964, 0.7194, 0.8393], ["O", 0.0151, 0.8227, 0.6327], ["B", 0.1469, 0.0443, 0.7206], ["Si", 0.391, 0.7275, 0.8582], ["O", 0.5193, 0.9825, 0.6504], ["Si", 0.3343, 0.8366, 0.9539], ["O", 0.711, 0.9101, 0.8026], ["B", 0.5774, 0.9002, 0.6596], ["O", 0.6229, 0.3009, 0.9663], ["B", 0.0102, 0.7642, 0.7299], ["O", 0.6129, 0.904, 0.6862], ["B", 0.5542, 0.9108, 0.7107], ["O", 0.0201, 0.4668, 0.9637], ["O", 0.4282, 0.2094, 0.8341], ["Si", 0.5651, 0.3102, 0.8529], ["B", 0.9087, 0.3075, 0.7004], ["O", 0.3226, 0.6373, 0.5939], ["B", 0.9658, 0.0657, 0.6191], ["O", 0.7618, 0.2287, 0.7628], ["B", 0.2064, 0.4236, 0.8506], ["Si", 0.1907, 0.3404, 0.6242], ["O", 0.9794, 0.4823, 0.5936], ["B", 0.6875, 0.8194, 0.9417], ["O", 0.297, 0.7461, 0.6331], ["O", 0.3578, 0.204, 0.5937], ["O", 0.9915, 0.033, 0.9665], ["O", 0.0083, 0.0284, 0.5949], ["B", 0.8235, 0.3519, 0.7784], ["O", 0.6395, 0.1042, 0.8149], ["O", 0.1717, 0.1237, 0.8144], ["O", 0.4912, 0.4675, 0.5935], ["Si", 0.3899, 0.9216, 0.6277], ["B", 0.2635, 0.4668, 0.7005], ["O", 0.6554, 0.8261, 0.9685], ["B", 0.0144, 0.6902, 0.6824], ["O", 0.1311, 0.813, 0.5929], ["O", 0.1998, 0.326, 0.6938], ["O", 0.1775, 0.3807, 0.8774], ["O", 0.4911, 0.8394, 0.8354], ["O", 0.6025, 0.696, 0.928], ["B", 0.6981, 0.6066, 0.8547], ["O", 0.9474, 0.5826, 0.663], ["O", 0.9094, 0.8748, 0.8026], ["Si", 0.3247, 0.1338, 0.8084], ["O", 0.4624, 0.9743, 0.5971], ["B", 0.2751, 0.6243, 0.6203], ["O", 0.6168, 0.0295, 0.7267], ["O", 0.5961, 0.8145, 0.6409], ["O", 0.4791, 0.1728, 0.928], ["O", 0.8166, 0.6716, 0.9647], ["O", 0.3937, 0.2228, 0.7799], ["Si", 0.5493, 0.6313, 0.8979], ["B", 0.0737, 0.2127, 0.7042], ["Si", 0.0934, 0.3887, 0.9455], ["O", 0.2309, 0.5379, 0.7213], ["O", 0.9562, 0.7274, 0.7558], ["O", 0.3901, 0.584, 0.6898], ["O", 0.6699, 0.8289, 0.5951], ["B", 0.1411, 0.8734, 0.6477], ["O", 0.2761, 0.1544, 0.7302], ["B", 0.4711, 0.1611, 0.9006], ["O", 0.2001, 0.4854, 0.9213], ["Si", 0.3937, 0.1513, 0.7504], ["O", 0.8696, 0.6957, 0.5945], ["O", 0.3356, 0.6939, 0.9666], ["Si", 0.6798, 0.1979, 0.7335], ["B", 0.7264, 0.2425, 0.8229], ["O", 0.9902, 0.2315, 0.9307], ["O", 0.2964, 0.7846, 0.8745], ["O", 0.6899, 0.3391, 0.594], ["B", 0.9213, 0.4457, 0.6604], ["O", 0.1914, 0.8354, 0.9663], ["O", 0.8512, 0.6275, 0.799], ["B", 0.8507, 0.7382, 0.813], ["O", 0.2905, 0.5688, 0.8444], ["O", 0.4, 0.4765, 0.901], ["B", 0.8956, 0.6132, 0.7734], ["O", 0.2056, 0.4935, 0.6341], ["Si", 0.8963, 0.0835, 0.9479], ["B", 0.4899, 0.22, 0.9538], ["O", 0.3125, 0.9757, 0.8041], ["O", 0.551, 0.2364, 0.7361], ["O", 0.3557, 0.9861, 0.7564], ["O", 0.9421, 0.1073, 0.8156], ["O", 0.4302, 0.7911, 0.7201], ["O", 0.1689, 0.3368, 0.5916], ["O", 0.6792, 0.6284, 0.8817], ["B", 0.7023, 0.8717, 0.6216], ["O", 0.8351, 0.9759, 0.6305], ["O", 0.0572, 0.0781, 0.7067], ["O", 0.9593, 0.2267, 0.7126]]}, "definitions": "The barrier for holes is the channel's valence edge less the insulator's, and that for electrons is the insulator's conduction edge less the channel's. By our own rule, the glass's valence edge passes over one filled level for every 20 anions, which in oxides usually puts it 0.2 to 0.7 eV under the highest, and with nitrogen can put it further. Its conduction edge passes over up to as many empty levels that are spread over fewer than ten atoms.", "run_times": ["r²SCAN and HSE06 on the channel's crystal (8 atoms): 8 s on 16 vCPUs (Intel Xeon).", "melt, quench and vibrations of the glass with PET-MAD, 6 runs (122 atoms): 3,796 to 4,009 s each on 4 vCPUs (AMD EPYC).", "r²SCAN relaxation of the glass in the DFT code, 6 runs (122 atoms): 417 to 1,192 s each on 16 vCPUs (AMD EPYC, Intel Xeon).", "levels of the glass in the DFT code, once with HSE06 and twice with dielectric-dependent PBE0, 6 runs (122 atoms): 204 to 392 s each on 16 vCPUs (AMD EPYC).", "melt and quench of the insulator on the channel with PET-MAD, 10 runs (294 atoms): 834 to 2,207 s each on 16 vCPUs (AMD EPYC, Intel Xeon).", "r²SCAN relaxation of the stack in the DFT code, 10 runs (390 atoms): 211 to 672 s each on 16 vCPUs (AMD EPYC, Intel Xeon)."]}